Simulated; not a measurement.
{"formula": "AgPdF6", "space_group": "P-1", "property": "electronic permittivity and Born charges", "method": {"name": "HSE06 perturbation theory, with the ions held, on the structure from r²SCAN, in its magnetic order", "program": "dft", "known_error": "In our tests of HSE06 on 15 magnetic insulators, beside four in which it gave no value or didn't finish, the electronic permittivity was typically 6% from the measured one, and no crystal's mean error was much over 10%, except in two compounds of Eu, whose values were 20 and 51% too high, but no tested crystal had a moment on a 4d or 5d metal."}, "notes": ["The indices and the reflectance, at normal incidence, hold well below the gap and above the vibrations, and the polarisability is by Clausius and Mossotti's relation. A single permittivity is a mean over directions, and the single index and the reflectance follow from the mean electronic permittivity. The principal indices are listed lowest first, and the birefringence is their spread.", "Tensors have x along a and y in the plane of a and b, and a Born tensor is that of the atom at its site's listed position, with a row for each direction of the field. An element's sites are numbered in the structure's order.", "The structure's stability wasn't tested in HSE06.", "The remaining notes are on the crystal's structure and ground state.", "r²SCAN can choose the wrong magnetic order, or give one to a crystal that really has none."], "caution": "Some of these results are doubtful; see the notes after them.", "values": {"electronic_permittivity": 3.6, "refractive_index": 1.9, "principal_refractive_indices": [1.828, 1.882, 1.975], "birefringence": 0.148, "reflectance_below_the_gap": 0.096, "electronic_polarisability_Å3_per_formula_unit": 11.8, "electronic_permittivity_tensor": [[3.46, 0.11, 0.05], [0.11, 3.44, 0.06], [0.05, 0.06, 3.89]], "born_charges_e": [{"site": "Ag1", "mean": 2.75, "tensor": [[2.1, 0.48, 0.19], [-0.26, 3.02, -0.08], [0.41, -0.08, 3.14]]}, {"site": "Ag2", "mean": 2.75, "tensor": [[2.94, 0.59, -0.05], [-0.13, 2.15, 0.18], [-0.29, 0.32, 3.16]]}, {"site": "Pd", "mean": 3.39, "tensor": [[3.38, -0.74, 0.05], [0.88, 3.18, 0.07], [0.06, -0.07, 3.62]]}, {"site": "F1", "mean": -1.03, "tensor": [[-1.39, -0.26, -0.89], [-0.38, -0.55, -0.42], [-0.91, -0.3, -1.16]]}, {"site": "F2", "mean": -1.1, "tensor": [[-1.13, 0.63, 0.85], [0.5, -0.92, -0.59], [0.82, -0.68, -1.25]]}, {"site": "F3", "mean": -0.9, "tensor": [[-0.55, -0.23, 0.19], [-0.37, -1.22, 0.71], [0.32, 0.67, -0.93]]}, {"site": "F4", "mean": -1.13, "tensor": [[-0.47, -0.23, 0.2], [-0.35, -1.64, 1.07], [0.3, 1.11, -1.27]]}, {"site": "F5", "mean": -0.91, "tensor": [[-0.84, 0.54, 0.54], [0.35, -0.94, -0.54], [0.4, -0.64, -0.95]]}, {"site": "F6", "mean": -1.08, "tensor": [[-1.52, -0.26, -1.0], [-0.44, -0.48, -0.35], [-1.06, -0.21, -1.22]]}]}, "structure": {"cell": {"a": 4.973, "b": 5.037, "c": 10.033, "alpha": 77.1, "beta": 77.61, "gamma": 60.98}, "sites": [["Ag", "1a", 0, 0, 0], ["Ag", "1h", 0.5, 0.5, 0.5], ["Pd", "2i", 0.2019, 0.2856, 0.2497], ["F", "2i", 0.0768, 0.6717, 0.8687], ["F", "2i", 0.138, 0.437, 0.6328], ["F", "2i", 0.1579, 0.951, 0.3626], ["F", "2i", 0.2607, 0.6265, 0.1361], ["F", "2i", 0.4654, 0.9791, 0.8658], ["F", "2i", 0.4898, 0.2318, 0.3672]], "relaxed_in": "r²SCAN", "starting_structure": "a measured one from the Crystallography Open Database"}, "ground_state": {"method": "r²SCAN", "program": "dft", "energy_above_hull_meV_per_atom": 0, "magnetic_order": "ferromagnetic"}, "notes_on_the_results": {"notes": ["Where the gap without exact exchange is narrow or closed, as it is here, HSE06's electronic permittivity can be far off.", "The remaining notes are on the crystal's structure and ground state.", "Without a U, the gap in r²SCAN of a compound with moments on an open d shell can be several times too narrow."]}, "run_times": {"this_property": ["HSE06 single point (16 atoms, 60 k-points, spin-polarised): 91 s on 16 vCPUs (AMD EPYC).", "HSE06 DFPT permittivity and Born charges with their ground state (16 atoms, 60 k-points, spin-polarised): 45 min on 32 vCPUs (AMD EPYC).", "Together these used 24 vCPU-hours."]}}